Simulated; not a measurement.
{"formula": "Sr4Ru6O18Cl", "space_group": "I23", "property": "Bader charges", "method": {"name": "r²SCAN, with Bader's analysis of the density", "program": "our DFT code", "known_error": "In our tests on over 100 crystals, our DFT code's and VASP's mean charges of an element differed by 0.01 e in the median, and by about 0.3 e at most, in perchlorates, where our DFT code's match a calculation with all the electrons."}, "notes": ["Sites are numbered by element in the order of the structure's list, and are given only where an element's atoms differ by 0.05 e or more.", "A Bader charge is not an oxidation state: in a salt it's usually smaller, and in an alloy it also counts how the atoms share the space.", "Our own script averages the atoms' charges, and gives any maximum of the density on a bond between two like atoms of a non-metal or metalloid to those atoms.", "Electrons between the atoms, as in an electride, count as an atom's unless the density has a maximum there.", "The remaining notes are on the crystal's structure and ground state.", "Without a U, r²SCAN can turn an insulating oxide or halide with moments into a metal.", "r²SCAN can give a metal moments that are too large, or that the real one lacks, and can choose the wrong order."], "caution": "The crystal's structure or ground state is in some doubt; see the notes after the results.", "structure": {"cell": {"a": 9.264}, "sites": [["Sr", "8c", 0.1851, 0.1851, 0.1851], ["Ru", "12e", 0.1611, 0.5, 0], ["Cl", "2a", 0, 0, 0], ["O", "12d", 0.367, 0, 0], ["O", "24f", 0.023, 0.2881, 0.6644]], "relaxed_in": "r²SCAN", "starting_structure": "a calculated one from the Materials Project"}, "values": {"mean_charges_e": {"Sr": 1.68, "Ru": 2.07, "Cl": -0.8, "O": -1.02}, "charges_of_unlike_sites_e": {"O1": -0.96, "O2": -1.05}, "mean_basin_volumes_Å3": {"Sr": 17.1, "Ru": 9.9, "Cl": 33.7, "O": 13.1}}, "ground_state": {"method": "r²SCAN", "program": "our DFT code", "energy_above_hull_meV_per_atom": 0, "magnetic_order": "ferrimagnetic", "kind_of_order_is_decided_in_this_method": false}, "notes_on_the_results": {"notes": ["The remaining notes are on the crystal's structure and ground state.", "The magnetic order is undecided, since the lowest states are too close to rank with confidence.", "In its magnetic order, a distortion strains the crystal by up to 0.3% and shifts atoms by up to 0.01 Å, which is averaged out in the structure that is given.", "The ground state leaves out spin–orbit coupling, which is strong on Ru, and can change or remove the moments, and with them the order and any gap."]}, "run_times": {"this_property": ["Our DFT code, r²SCAN single point with Bader charges (29 atoms, 6×6×6 k-mesh, spin-polarised): 69 s on 16 vCPUs (AMD EPYC)."]}}